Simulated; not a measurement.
{"formula": "Al3BC3", "space_group": "P6_3/mmc", "property": "Bader charges", "method": {"name": "r²SCAN, with Bader's analysis of the density", "program": "our DFT code", "known_error": "In our tests on over 100 crystals, our DFT code's and VASP's mean charges of an element differed by 0.01 e in the median, and by about 0.3 e at most, in perchlorates, where our DFT code's match a calculation with all the electrons."}, "notes": ["Sites are numbered by element in the order of the structure's list, and are given only where an element's atoms differ by 0.05 e or more.", "A Bader charge is not an oxidation state: in a salt it's usually smaller, and in an alloy it also counts how the atoms share the space.", "Our own script averages the atoms' charges, and gives any maximum of the density on a bond between two like atoms of a non-metal or metalloid to those atoms.", "The remaining notes are on the crystal's structure and ground state.", "The gap in r²SCAN is typically 20 to 30% too narrow, by our tests."], "caution": "The crystal's structure or ground state is in some doubt; see the notes after the results.", "values": {"mean_charges_e": {"Al": 2.4, "B": 1.95, "C": -3.04}, "charges_of_unlike_sites_e": {"C1": -3.15, "C2": -2.99}, "mean_basin_volumes_Å3": {"Al": 4.3, "B": 3.9, "C": 20.9}}, "structure": {"cell": {"a": 3.411, "c": 15.781}, "sites": [["Al", "2b", 0, 0, 0.25], ["Al", "4f", "1/3", "2/3", 0.1222], ["B", "2a", 0, 0, 0], ["C", "2c", "1/3", "2/3", 0.25], ["C", "4e", 0, 0, 0.091]], "relaxed_in": "r²SCAN", "starting_structure": "a calculated one from the Materials Project"}, "ground_state": {"method": "r²SCAN", "program": "our DFT code", "energy_above_hull_meV_per_atom": 6, "magnetic_order": "none"}, "notes_on_the_results": {"notes": ["The remaining notes are on the crystal's structure and ground state.", "The crystal lies 6 meV per atom above another structure of this formula, one from the Materials Project in space group P6_3cm."]}, "run_times": {"this_property": ["Our DFT code, r²SCAN single point with Bader charges (14 atoms, 363 k-points): 15 s on 4 vCPUs (AMD EPYC)."]}}